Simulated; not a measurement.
{"formula": "BaCuTeO6", "space_group": "P312", "property": "piezoelectric response", "method": {"name": "r²SCAN, from the Berry phases and stresses of strained cells, the Born charges and the vibrations at Γ, at 0 K, with those charges from Berry phases, and with the electronic permittivity in HSE06, in its magnetic order and averaged over that order's domains", "program": "dft", "known_error": "In our tests of r²SCAN on three crystals like wurtzite, d₃₃ was 2 to 20% from the measured one, and a soft crystal's coefficients, or those whose electrons' and atoms' parts largely cancel, can be much further off; none of those tests was on a magnet."}, "notes": ["Perturbation theory here doesn't take r²SCAN with spin, so the electronic permittivity, on which k² and g rest in part, is HSE06's. In our tests HSE06's electronic permittivity was 5% below the measured one in MnO, and 7 to 25% below PBEsol+U's in four oxides.", "The coefficients are the independent ones of one structural domain, in Voigt's notation, with x along a and y in the plane of a and b. e is for a held strain, and d for a free crystal. Both change sign in the inverted crystal.", "The values leave out spin–orbit coupling.", "The remaining notes are on the crystal's structure and ground state.", "r²SCAN can choose the wrong magnetic order, or give one to a crystal that really has none."], "caution": "The crystal's structure or ground state is in some doubt; see the notes after the results.", "values": {"largest_longitudinal_e_C_per_m2": 0.46, "largest_longitudinal_d_pC_per_N": 6.4, "largest_shear_d_pC_per_N": 14.3, "size_of_hydrostatic_d_pC_per_N": 0.0, "largest_longitudinal_g_mV_m_per_N": 46.1, "largest_thickness_coupling_k2_percent": 0.9, "largest_shear_thickness_coupling_k2_percent": 4.2, "largest_clamped_film_e31f_C_per_m2": 0.71, "largest_harvesting_figure_GPa": 3.8, "e_C_per_m2": {"e14": -0.1, "e22": -0.46}, "d_pC_per_N": {"d14": -9.4, "d22": -6.4}, "elastic_constants_GPa": {"C11": 179, "C12": 80.1, "C13": 54.5, "C33": 120, "C44": 33.8, "C15": -17.5}}, "structure": {"cell": {"a": 5.13, "c": 5.817}, "sites": [["Ba", "1a", 0, 0, 0], ["Cu", "1d", "1/3", "2/3", 0.5], ["Te", "1f", "2/3", "1/3", 0.5], ["O", "6l", 0.386, 0.0019, 0.688]], "relaxed_in": "r²SCAN", "starting_structure": "a calculated one from the Alexandria database"}, "ground_state": {"method": "r²SCAN", "program": "dft", "energy_above_hull_meV_per_atom": 67, "magnetic_order": "antiferromagnetic"}, "notes_on_the_results": {"notes": ["The longitudinal e is largest in size along the lattice's [1 −1 0], at −0.46 C/m². Of that, +0.07 comes from the electrons with the atoms held, and −0.53 from the atoms' shifts.", "A plate's most nearly longitudinal thickness vibration has a coupling k² of up to 0.9%, with the plate's normal along the lattice's [1 −1 0]. Along it, the static permittivity with the cell held is 14.8, and the stiffness against stretching is 179 GPa. A shear thickness vibration's k² is up to 4.2%, with the normal along (x, y, z) = (−0.91, 0.00, 0.42). Its motion is along (x, y, z) = (0.00, 1.00, 0.00), with an e of 0.42 C/m² in size and a stiffness at zero field of 33.2 GPa. The static permittivity along that normal is 13.6.", "In a film that its substrate holds in the plane, the transverse coefficient e₃₁,f, which is the charge on its faces for a stretch in the plane, is up to 0.71 C/m² in size, with the film's normal along the lattice's [1 −1 0]. With that normal, e₃₁,f is +0.71 C/m² for a stretch along (x, y, z) = (0.49, 0.84, −0.24), against +0.11 for one across that. Of the +0.71, −0.23 comes from the electrons with the atoms held, and +0.94 from the atoms' shifts. The harvesting figure e₃₁,f²/ε is up to 3.8 GPa, with the normal along the lattice's [1 −1 0], where the film's relative permittivity is 15.0.", "In size, the largest longitudinal d is 6.4 pC/N, along the lattice's [1 −1 0]. The largest voltage coefficient g of a plate with electrodes on its faces, which is d over the free crystal's permittivity, both along its normal, is 46.1 mV m/N, along the lattice's [1 −1 0]. The largest shear coefficient of any cut is 14.3 pC/N in size, with the field along (x, y, z) = (−0.95, 0.00, 0.31), and the shear in a plane that contains the field. The crystal isn't polar, so an equal pressure on all sides gives no polarisation.", "For comparison, the crystal was relaxed again and calculated wholly in PBEsol, with a U of 7 eV on Cu. Its volume there is 0.1% smaller. Its gap on the k-mesh is then 0.38 eV. That gives a largest longitudinal e of 0.52 C/m² and d of 11.0 pC/N. That relaxation, and any run in PBEsol with phonons or Berry phases, count in this record's times, but not in its values.", "The remaining notes are on the crystal's structure and ground state.", "A distortion to a lower symmetry strains the crystal by up to 2.1% and shifts atoms by up to 0.09 Å, which is averaged out in the structure that is given.", "Without a U, the gap in r²SCAN of a compound with moments on an open d shell can be several times too narrow."]}, "run_times": {"this_property": ["r²SCAN finite-difference Γ-point phonons with their ground state (18 atoms, 150 k-points, spin-polarised): 27 min on 16 vCPUs (Intel Xeon).", "r²SCAN single point with Berry-phase polarisation, 68 runs (18 atoms, spin-polarised): from 32 s to 4.0 min (both of those: 280 k-points) on 16 vCPUs, summing to 77 min.", "HSE06 single point (18 atoms, 32 k-points, spin-polarised): 63 s on 16 vCPUs (Intel Xeon).", "HSE06 DFPT permittivity and Born charges with their ground state (18 atoms, 32 k-points, further k-points of its own for the field's response, spin-polarised): 5.2 min on 32 vCPUs (AMD EPYC).", "PBEsol+U single point, 12 runs (18 atoms, spin-polarised): from 18 s (24 k-points, light settings) to 68 s (36 k-points) on 4 vCPUs (Intel Xeon), summing to 6.9 min.", "PBEsol+U single point, 2 runs (18 atoms, spin-polarised): 27 s (150 k-points) and 31 s (192 k-points) on 16 vCPUs (AMD EPYC).", "PBEsol+U search for the lowest filling of the orbitals, 2 runs (18 atoms, 12 k-points, spin-polarised, light settings): 23 to 28 s each on 4 vCPUs (Intel Xeon).", "PBEsol+U relaxation (18 atoms, 72 k-points, spin-polarised, 7 steps): 36 s on 16 vCPUs (AMD EPYC).", "PBEsol+U single point with band energies, 3 runs (18 atoms, 150 k-points, spin-polarised): from 30 s (bands at 45 k-points) to 73 s (bands at 246 k-points) on 16 vCPUs (AMD EPYC), summing to 2.3 min.", "PBEsol+U DFPT Γ-point phonons, permittivity and Born charges with their ground state (18 atoms, 150 k-points, 600-point k-mesh for the field's response in a reduced basis, spin-polarised): 43 min on 32 vCPUs (Intel Xeon).", "PBEsol+U single point with Berry-phase polarisation, 13 runs (18 atoms, 360 k-points, spin-polarised): 61 to 94 s each on 16 vCPUs (AMD EPYC), summing to 17 min.", "Together these used 60 vCPU-hours."]}}